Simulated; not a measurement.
{"formula": "Cu3NbO4", "space_group": "I-42m", "property": "electronic permittivity and Born charges", "method": {"name": "HSE06 perturbation theory, with the ions held, on the structure from r²SCAN", "program": "dft", "known_error": "In our tests of HSE06 on 19 crystals without moments, the electronic permittivity was typically 2% from the measured one, and at worst 35% too low."}, "notes": ["HSE06, or a U, can also open a gap in a crystal that is really a metal, and an insulator's response then doesn't apply to it.", "The indices and the reflectance, at normal incidence, hold well below the gap and above the vibrations, and the polarisability is by Clausius and Mossotti's relation. A single permittivity is a mean over directions, and the single index and the reflectance follow from the mean electronic permittivity. The principal indices are listed lowest first, and the birefringence is their spread.", "Tensors have x along a and y in the plane of a and b, and a Born tensor is that of the atom at its site's listed position, with a row for each direction of the field. An element's sites are numbered in the structure's order.", "The structure's stability wasn't tested in HSE06.", "The remaining notes are on the crystal's structure and ground state.", "r²SCAN binds monovalent Cu in oxides too weakly against divalent Cu and the metal, by about 0.1 eV for each Cu atom in our test against measurement. So it makes Cu₂O unstable against CuO and Cu, though the real one is stable.", "r²SCAN puts Cu's and Ag's filled d levels too high, so such a compound's gap is typically 0.8 to 1.5 eV too narrow, and can close."], "caution": "Some of these results are doubtful; see the notes after them.", "structure": {"cell": {"a": 4.65, "c": 9.142}, "sites": [["Cu", "2a", 0, 0, 0], ["Cu", "4d", 0, 0.5, 0.25], ["Nb", "2b", 0, 0, 0.5], ["O", "8i", 0.2347, 0.2347, 0.3816]], "relaxed_in": "r²SCAN", "starting_structure": "a calculated one from the Open Quantum Materials Database"}, "values": {"electronic_permittivity": 5.45, "refractive_index": 2.34, "principal_refractive_indices": [2.329, 2.329, 2.347], "birefringence": 0.018, "reflectance_below_the_gap": 0.16, "electronic_polarisability_Å3_per_formula_unit": 14.1, "electronic_permittivity_tensor": [[5.43, 0, 0], [0, 5.43, 0], [0, 0, 5.51]], "born_charges_e": [{"site": "Cu1", "mean": 0.95, "tensor": [[1.01, 0, 0], [0, 1.01, 0], [0, 0, 0.84]]}, {"site": "Cu2", "mean": 0.91, "tensor": [[0.9, 0.07, 0], [-0.07, 0.9, 0], [0, 0, 0.92]]}, {"site": "Nb", "mean": 5.2, "tensor": [[5.17, 0, 0], [0, 5.17, 0], [0, 0, 5.26]]}, {"site": "O", "mean": -1.99, "tensor": [[-1.99, -0.6, 0.61], [-0.6, -1.99, 0.61], [0.62, 0.62, -1.98]]}]}, "ground_state": {"method": "r²SCAN", "program": "dft", "energy_above_hull_meV_per_atom": 206, "magnetic_order": "none"}, "notes_on_the_results": {"notes": ["The crystal has no gap in r²SCAN, and a separate run found one of 1.37 eV in HSE06.", "Where the gap without exact exchange is narrow or closed, as it is here, HSE06's electronic permittivity can be far off."]}, "run_times": {"this_property": ["HSE06 single point (8 atoms, 75 k-points): 10 s on 16 vCPUs (AMD EPYC).", "HSE06 DFPT permittivity and Born charges with their ground state (8 atoms, 75 k-points, further k-points of its own for the field's response): 30 s on 16 vCPUs (AMD EPYC).", "Together these used 11 vCPU-minutes."]}}